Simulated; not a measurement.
{"formula": "Sr2RuN2", "space_group": "C2/m", "property": "relaxed structure and formation energy", "method": {"name": "r²SCAN", "program": "dft", "known_error": "On compounds other than oxides and halides in our tests, it missed measured formation enthalpies by 0.06 eV per atom and volumes by 1.6% on average. Its competing phases and elements may have used any of our builds. Put on one zero, their energies agreed within 0.13 meV per atom in nine of ten, but about one magnetic run in fifty ended in another state."}, "notes": ["A learned potential took the relaxation's first steps, and DFT finished it. No distortion of lower symmetry was looked for, except any that an order of spins or orbitals brings, so the crystal may be unstable against one.", "The hull is built from a list of measured and predicted phases of these elements, in the same method. Most of those were relaxed by a learned potential and then loosely by DFT, which in a few left the potential's cell as it was.", "In our tests the cohesive energies of 22 transition metals missed by 0.4 eV per atom on average, and a compound carries its elements' errors in proportion.", "A label such as Sr1 counts that element's sites, in the structure's order.", "The formation energy is relative to fcc Sr (ferromagnetic in r²SCAN, unlike the real metal; the moments lower that metal by about 8 meV per Sr atom), hcp Ru and N₂ molecules.", "The calculation leaves out spin–orbit coupling, which is strong on Ru, and can change or remove the moments, and with them the order and any gap.", "r²SCAN can give a metal moments that are too large, or that the real one lacks, and can choose the wrong order."], "caution": "Some of these results are doubtful; see the notes after them.", "structure": {"cell": {"a": 11.534, "b": 5.309, "c": 7.034, "beta": 120.79}, "sites": [["Sr", "4i", 0.038, 0, 0.2797], ["Sr", "4i", 0.3172, 0, 0.8846], ["Ru", "4i", 0.3691, 0, 0.3729], ["N", "4i", 0.1888, 0, 0.1185], ["N", "4i", 0.4885, 0, 0.7042]], "relaxed_in": "r²SCAN", "before_relaxation": {"source": "a calculated one from the Alexandria database", "space_group": "C2/m", "cell": {"a": 11.506, "b": 5.342, "c": 7.052, "beta": 120.52}, "sites": [["Sr", "4i", 0.0345, 0, 0.2769], ["Sr", "4i", 0.3179, 0, 0.8833], ["Ru", "4i", 0.3712, 0, 0.3773], ["N", "4i", 0.1912, 0, 0.1202], ["N", "4i", 0.4882, 0, 0.708]]}}, "values": {"formation_energy_eV_per_atom": -0.593, "energy_above_hull_meV_per_atom": 77, "cohesive_energy_eV_per_atom": 4.49, "band_gap_eV": 0.0, "states_at_fermi_level_per_eV_per_atom": 0.16, "unenhanced_sommerfeld_coefficient_mJ_per_K2_per_mol_of_atoms": 0.37, "density_g_per_cm3": 5.46, "volume_Å3_per_atom": 18.5, "magnetic_order": "antiferromagnetic", "kind_of_order_is_decided_in_this_method": true, "net_moment_μB_per_formula_unit": 0.0, "dimensions_of_bonding": 3, "is_polar": false, "nearest_neighbours_Å": {"Ru–N": 1.93, "Sr–N": 2.52}, "neighbours": {"Sr1": "4 N (1 at 2.52 and 3 at 2.68 Å) [SrN₄, with angles of 88, 93, 98 and 164°]", "Sr2": "5 N at 2.60 to 2.84 Å [SrN₅ square pyramid]", "Ru": "3 N (1 at 1.93, 1 at 1.98 and 1 at 2.01 Å) and 1 Ru at 2.61 Å [RuN₃, flat, with angles of 98, 114 and 148°]", "N1": "1 Ru at 1.93 Å and 5 Sr at 2.52 to 2.72 Å", "N2": "2 Ru at 1.98 and 2.01 Å (82° apart) and 4 Sr (1 at 2.60, 2 at 2.68 and 1 at 2.84 Å)"}, "shortest_distances_of_other_pairs_Å": {"Sr–Ru": 3.17, "Sr–Sr": 3.57}, "lowest_mixture_of_other_formulas": [{"formula": "Sr3RuN3", "space_group": "P6_3/m", "share_of_atoms": 0.933, "formation_energy_eV_per_atom": -0.717, "structure_is_from": "the Materials Project"}, {"formula": "Ru", "share_of_atoms": 0.067}], "energy_above_that_mixture_meV_per_atom": 77}, "notes_on_the_results": {"notes": ["The states at the Fermi level are averaged over about 0.1 eV. Its bands overlap so little that this average may be what gives it most of them, so they and the Sommerfeld coefficient are only rough.", "Through its 4 N, Sr1 shares edges with 5 Sr, and corners with 4 Sr (Sr–N–Sr 85 to 171°) and 6 Ru. Through its 5 N, Sr2 shares edges with 7 Sr and 1 Ru, and corners with 4 Sr (Sr–N–Sr 85 to 177°) and 5 Ru. Through its 3 N, Ru shares edges with 1 Sr and 1 Ru, and corners with 11 Sr.", "Another structure of this formula, one from the Materials Project in space group I4/mmm, lies 15 meV per atom below the crystal. That structure has a formation energy of −0.608 eV per atom and 19.2 Å³ per atom, and is listed with 5 atoms in its primitive cell. On its own mesh of k-points, that structure's gap is zero in r²SCAN.", "It has no gap, as the valence and conduction bands overlap, by at least 0.12 eV.", "Its bands, in r²SCAN, touch or overlap only slightly, and that functional can close a real gap."]}, "run_times": {"relaxation_and_ground_state": ["The learned potential PET-MAD, first guess at the structure, which DFT may not use (10 atoms): 15 s on 4 vCPUs (AMD EPYC).", "r²SCAN single point, 2 runs (10 atoms): 12 s (60 k-points, spin-polarised) and 13 s (192 k-points, light settings) on 4 vCPUs (Intel Xeon).", "r²SCAN single point, 17 runs (spin-polarised): from 9 s (10 atoms, 192 k-points, light settings) to 35 s (20 atoms, 120 k-points, light settings) on 16 vCPUs, summing to 4.9 min.", "r²SCAN relaxation, 3 runs (spin-polarised): from 11 s (10 atoms, 240 k-points, 6 steps) to 20 s (20 atoms, 120 k-points, 9 steps) on 16 vCPUs (AMD EPYC), summing to 46 s.", "r²SCAN single point with band energies, 2 runs (20 atoms, 252 k-points, spin-polarised): 25 s (bands at 44 k-points) and 67 s (bands at 198 k-points) on 16 vCPUs.", "Together these used 2.0 vCPU-hours."]}}